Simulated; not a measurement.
{"formula": "YWN3", "space_group": "P2_1/m", "property": "lattice thermal conductivity", "of": {"temperature_K": 600}, "method": {"name": "the phonons' Boltzmann equation with three-phonon, four-phonon and isotope scattering, and wave-like tunnelling between branches, on forces from r²SCAN", "program": "The DFT code, phono3py 4.13 and FourPhonon 1.3, with our own scripts for the force constants", "known_error": "In our test of r²SCAN near 300 K on 7 crystals with such strongly damped phonons, it was typically a factor of 1.4 from the measured value, and mostly too low."}, "notes": ["The crystal is taken as perfectly ordered, and any mixing of its elements on one kind of site, as in a solid solution, would usually lower the conductivity, and greatly if their masses differ widely.", "The conductivity is a mean over directions, for the perfect lattice as it is at 0 K, whether or not that survives to this temperature.", "The force constants were fitted to the forces in 142 randomly displaced supercells, with Born charges found by perturbation theory with r²SCAN.", "The strongest bonds set the cubic forces' share, which says little of a loosely held atom.", "The carriers' medians are weighted by the heat that each mode carries, and that of the free path needn't be the product of the other two. These medians follow whichever modes still carry the heat, so more scattering can raise them.", "The carriers' speed along a direction is only its part that way, and the figures that name no direction are of the mean.", "Branches are counted from the lowest at each wavevector.", "The phonons' mesh has 945 wavevectors, and a listed mode's share of the heat is that of all its equivalent wavevectors together. The modes nearest Γ also stand for the longer waves that the mesh misses, so their shares, and those of the lowest frequencies, depend on the mesh.", "Tunnelling between branches is in the conductivity, and is left out of the shares of the heat and of the medians.", "The grains' walls are taken to scatter every phonon. The values by axis within one grain have the bulk crystal's tunnelling.", "Wavevectors q are in the reciprocal axes of the conventional cell.", "The values leave out spin–orbit coupling.", "The remaining notes are on the crystal's structure and ground state.", "The gap in r²SCAN is typically 20 to 30% too narrow, by our tests."], "caution": "Some of these results are doubtful; see the notes after them.", "structure": {"cell": {"a": 5.714, "b": 3.633, "c": 7.924, "beta": 108.28}, "sites": [["Y", "2e", 0.2015, 0.25, 0.3998], ["W", "2e", 0.3847, 0.25, 0.8197], ["N", "2e", 0.0728, 0.25, 0.6539], ["N", "2e", 0.5612, 0.25, 0.6637], ["N", "2e", 0.6324, 0.25, 0.0904]], "relaxed_in": "r²SCAN", "starting_structure": "a calculated one from the Materials Project"}, "values": {"conductivity_W_per_m_K": 4.5, "conductivity_by_axis_W_per_m_K": {"a": 3.1, "b": 6.5, "c": 3.7}, "principal_conductivities_W_per_m_K": [3.0, 3.9, 6.5], "isotopically_pure_conductivity_W_per_m_K": 4.5, "conductivity_in_100_nm_grains_W_per_m_K": 3.5, "conductivity_by_axis_within_one_100_nm_grain_W_per_m_K": {"a": 2.4, "b": 5.3, "c": 2.7}, "frequency_below_which_heat_is_carried_in_100_nm_grains_cm-1": {"50%": 86, "90%": 410}, "percent_of_heat_by_the_lowest_three_branches_in_100_nm_grains": 57, "lattice_thermal_diffusivity_mm2_per_s": 1.9, "isochoric_heat_capacity_MJ_per_m3_K": 2.41, "heat_carriers": {"median_free_path_nm": 14, "median_speed_km_per_s": 2.9, "median_lifetime_ps": 5.1, "percent_of_heat_capacity_that_carries_half_the_heat": 1.6}, "heat_carriers_along_the_best_direction": {"median_speed_km_per_s": 2.5, "median_lifetime_ps": 3.5, "percent_of_heat_capacity_that_carries_half_the_heat": 1.8}, "heat_carriers_along_the_worst_direction": {"median_speed_km_per_s": 2.1, "median_lifetime_ps": 5.5, "percent_of_heat_capacity_that_carries_half_the_heat": 0.61}, "frequency_below_which_heat_is_carried_cm-1": {"50%": 64, "90%": 286}, "percent_of_heat_by_frequency_cm-1": {"0 to 100": 68, "100 to 200": 20, "200 to 300": 2, "300 to 400": 2, "400 to 500": 2, "500 to 600": 1, "600 to 700": 2, "over 700": 4}, "percent_of_heat_by_branch": {"1": 22, "2": 28, "3": 17, "4": 7, "5": 5, "6": 3, "7 to 30": 19}, "modes_that_carry_the_most_heat": [{"branch": 2, "at": "q = (0, 1/15, 0)", "equivalent_wavevectors": 2, "frequency_cm-1": 23, "speed_km_per_s": 3.7, "lifetime_ps": 96, "percent_of_heat": 3.3}, {"branch": 2, "at": "q = (0, 0, 1/7)", "equivalent_wavevectors": 2, "frequency_cm-1": 22, "speed_km_per_s": 3.5, "lifetime_ps": 84, "percent_of_heat": 2.6}, {"branch": 2, "at": "q = (1/9, 0, −1/7)", "equivalent_wavevectors": 2, "frequency_cm-1": 20, "speed_km_per_s": 4.1, "lifetime_ps": 46, "percent_of_heat": 2.1}, {"branch": 1, "at": "q = (1/9, 0, 0)", "equivalent_wavevectors": 2, "frequency_cm-1": 17, "speed_km_per_s": 4.0, "lifetime_ps": 47, "percent_of_heat": 2.1}, {"branch": 3, "at": "q = (0, 0, 1/7)", "equivalent_wavevectors": 2, "frequency_cm-1": 34, "speed_km_per_s": 5.2, "lifetime_ps": 29, "percent_of_heat": 2.0}, {"branch": 2, "at": "q = (1/9, 1/15, −1/7)", "equivalent_wavevectors": 4, "frequency_cm-1": 35, "speed_km_per_s": 3.7, "lifetime_ps": 31, "percent_of_heat": 1.8}, {"branch": 3, "at": "q = (1/9, 0, 0)", "equivalent_wavevectors": 2, "frequency_cm-1": 37, "speed_km_per_s": 5.1, "lifetime_ps": 22, "percent_of_heat": 1.5}, {"branch": 3, "at": "q = (1/9, 0, −1/7)", "equivalent_wavevectors": 2, "frequency_cm-1": 37, "speed_km_per_s": 5.0, "lifetime_ps": 21, "percent_of_heat": 1.4}], "heat_capacity_weighted_anharmonic_linewidth_percent_of_frequency": 4.3, "cubic_forces_at_classical_thermal_displacements_percent_of_harmonic": 18, "four_phonon_percent_of_heat_carrying_phonons_scattering": 10, "tunnelling_percent_of_conductivity": 9}, "ground_state": {"method": "r²SCAN", "program": "dft", "energy_above_hull_meV_per_atom": 36, "magnetic_order": "none"}, "notes_on_the_results": {"notes": ["The direction of the lowest principal value lies 11° from a.", "The conductivity would be 11% higher without four-phonon scattering, and 3% lower in the relaxation-time approximation.", "Our own correction for the longest sound waves, which phono3py's mesh samples poorly, gives 10% of the conductivity.", "Tunnelling isn't calculated again for the mean values without four-phonon scattering, with one isotope of each element and in grains, but is held at 0.40 W/(m K).", "By the fitted force constants, the lowest optical mode at Γ is 84 cm⁻¹, moving the atoms mostly along b, with 93% of its kinetic energy on W; and the lowest mode of the waves that double the cell, at q = (0, 0, 1/2), is 21 cm⁻¹, moving the atoms mostly along a, with 46% of its kinetic energy on Y, 40% on W and 14% on N. Under 40 cm⁻¹ the fit can be off by tens of cm⁻¹, and can hide a weak instability.", "At 600 K its phonons are strongly damped. Heat then also shifts their frequencies, which is left out, and can change the value by a third or more.", "A separate calculation of its harmonic spectrum, by frozen waves, found no imaginary mode at its own wavevectors.", "The remaining notes are on the crystal's structure and ground state.", "The crystal lies 36 meV per atom above another structure of this formula, one from our own calculations in space group Pnma."]}, "run_times": {"this_property": ["Drawing of randomly displaced supercells: 2 s on 4 vCPUs (AMD EPYC).", "r²SCAN single point, 60 runs: from 15 s (30 atoms, 10 k-points) to 28 s (40 atoms, 10 k-points) on 4 vCPUs (AMD EPYC), summing to 22 min.", "r²SCAN single point, 86 runs: from 7 s (40 atoms, 12 k-points) to 23 s (50 atoms, 24 k-points) on 16 vCPUs (AMD EPYC), summing to 18 min.", "r²SCAN DFPT permittivity and Born charges with their ground state (10 atoms, 96 k-points, further k-points of its own for the field's response): 18 s on 16 vCPUs (AMD EPYC).", "phono3py and FourPhonon, phonon Boltzmann transport with three-phonon scattering and randomly sampled four-phonon processes, after a fit of force constants to given forces (10 atoms, 945 three-phonon q-points): 6.7 min on 16 vCPUs (AMD EPYC).", "Together these used 8.0 vCPU-hours."]}}